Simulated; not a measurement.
{"formula": "La7GeP5", "space_group": "Cmcm", "property": "magnetic ground state among collinear orders", "method": {"name": "r²SCAN+rVV10", "program": "dft", "known_error": "On metals with no moment on V to Ni or in an f shell in our tests, it told rightly whether a magnet has a net moment or is an antiferromagnet in 4 of 7, gave moments to 7 of 18 that have no magnetic order, and made weak magnets' moments several times too large. Its competing phases and elements may have used any of our builds. Put on one zero, their energies agreed within 0.13 meV per atom in nine of ten, but about one magnetic run in fifty ended in another state."}, "notes": ["The moments are spins alone, and a site's is that within a sphere whose radius is about 0.4 of its atom's shortest bond.", "A label such as La1 counts that element's sites, in the structure's order.", "r²SCAN+rVV10 can give a metal moments that are too large, or that the real one lacks, and can choose the wrong order."], "caution": "Some of these results are doubtful; see the notes after them.", "values": {"magnetic_order": "ferromagnetic", "kind_of_order_is_decided_in_this_method": false, "net_moment_μB_per_formula_unit": 0.78, "magnetisation_T": 0.024, "site_moments_μB": {"La1": 0.09, "La3": 0.04}, "spin_polarisation_at_fermi_level_percent": -1, "list_of_orders": [{"order": "parallel spins", "energy_meV_per_magnetic_atom": 0}, {"order": "no moments", "energy_meV_per_magnetic_atom": 30}]}, "structure": {"cell": {"a": 4.272, "b": 14.004, "c": 25.162}, "sites": [["La", "4c", 0, 0.4556, 0.25], ["La", "8f", 0, 0.0879, 0.6062], ["La", "8f", 0, 0.1829, 0.1769], ["La", "8f", 0, 0.363, 0.5354], ["Ge", "4c", 0, 0.7982, 0.25], ["P", "4a", 0, 0, 0], ["P", "8f", 0, 0.2736, 0.0741], ["P", "8f", 0, 0.4533, 0.6448]], "relaxed_in": "r²SCAN+rVV10", "starting_structure": "a calculated one from the Alexandria database"}, "ground_state": {"method": "r²SCAN+rVV10", "program": "dft", "energy_above_hull_meV_per_atom": 0}, "notes_on_the_results": {"notes": ["By their coarse meshes of k-points, the list's energies can be several meV off.", "The polarisation is averaged over about 0.1 eV, and is negative since it favours the minority spin.", "The magnetic order is undecided, since a rougher run with opposed spins, which are slight within the atomic spheres, ended near or below parallel spins and wasn't followed up. The values are for the lowest of the other states.", "No state is clearly lower than this one, of those found from five collinear starts. The list's distances and energies, per magnetic atom, are from rougher runs with fewer k-points, on the structure relaxed from parallel spins. With the two compared states relaxed and with the full k-points, the best other state lies 20 meV per magnetic atom higher. Most of the moment lies outside the spheres of the atoms that count as magnetic, so these energies aren't couplings between those atoms' spins. One rougher run, whose opposed spins are slight within the atomic spheres, ended 0.3 meV per magnetic atom above parallel spins, and isn't counted among the other states. So parallel spins may lead by less or not at all. The atoms that count as magnetic here are 3/7 of the La."]}}